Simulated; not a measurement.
{"formula": "Bi2OS2", "space_group": "P4/nmm", "property": "point defect", "of": {"defect": "O on S's site", "site": ["S", "2c", 0.25, 0.25, 0.8129]}, "method": {"name": "r²SCAN+rVV10 supercell at one k-point, searched from several starting structures in PBEsol, relaxed in VASP, given its energies by single points in our DFT code, corrected for its size, and set against HSE06's band edges", "program": "VASP 6.6.1 for the supercells' structures, with our DFT code for their energies, our DFT code for the band edges and the permittivity, and pydefect 0.10.1 for the correction", "known_error": "This sort of defect wasn't checked systematically, but donors' levels deeper than 0.1 eV were 0.4 eV from measured ones on average, and anion vacancies' 0.6 eV; formation energies were 0.5 eV off for Schottky and Frenkel pairs, nearly all in halides, and a like calculation of neutral oxygen vacancies was 0.8 eV off. All those tests but the oxygen vacancies' had VASP's energies for the supercells, and not our DFT code's. The cells weren't relaxed again in our DFT code, which would usually change the energies only slightly."}, "notes": ["Charges from +2 to −2 were calculated, in a supercell of 80 atoms whose images lie 11.2 Å apart. There, at one mean-value k-point, away from Γ, VASP relaxed 14 defect structures with PBEsol, and then, with r²SCAN+rVV10, the best at each charge that the defect held. A relaxation stops, often at its first step in the second functional, once it is predicted to gain under 4 meV more in the first or 8 meV in the second, and that gain is counted. One that runs out of steps may have up to 50 meV left. The size correction (after Kumagai and Oba) uses a static permittivity of 27 to over 200 by axis. Of two sites it is on the one that is lowest at a charge of 0, by 0.08 eV in PBEsol. Its other charges were started only there, and on another site its levels may differ.", "O₂ is taken as no richer than at 1000 K and 1 bar, and all else is at 0 K.", "An electron that might trap itself beside it wasn't sought. Only the nearest neighbours are listed, so longer bonds may be left out.", "The remaining notes are on the crystal's structure and ground state.", "The ground state's two gaps alone don't show whether spin–orbit coupling has inverted the bands.", "Without spin–orbit coupling, the gap in r²SCAN+rVV10 of a compound of Pb, Bi or Po can be far wider than the real one, as it is in PbTe and Bi₂Te₃.", "With spin–orbit coupling a gap in r²SCAN+rVV10 is usually too narrow, unless the bands are inverted, so it needn't be nearer the real one than the gap without."], "caution": "Some of these results are doubtful; see the notes after them.", "structure": {"origin_choice": 2, "cell": {"a": 3.948, "c": 13.913}, "sites": [["Bi", "2c", 0.25, 0.25, 0.0898], ["Bi", "2c", 0.25, 0.25, 0.6331], ["O", "2a", 0.75, 0.25, 0], ["S", "2c", 0.25, 0.25, 0.3924], ["S", "2c", 0.25, 0.25, 0.8129]], "relaxed_in": "r²SCAN+rVV10", "starting_structure": "a calculated one from the Materials Project"}, "values": {"host_band_gap_eV": 1.28, "stable_charges": [0], "transition_levels": [], "formation_energy_with_fermi_level_at_valence_band_top_eV": {"0": 0.7}, "formation_energy_with_fermi_level_in_mid_gap_eV": 0.7, "growth_for_these_energies": {"favours_the_defect": "most", "chemical_potentials_from_elements_at_0_K_eV": {"O": -2.1, "S": -0.48}, "in_equilibrium_with": ["solid Bi₂O₂S from the Materials Project"]}, "opposite_growth": {"chemical_potentials_from_elements_at_0_K_eV": {"O": -2.08, "S": -0.41}, "in_equilibrium_with": ["solid Bi₂S₃ from the Materials Project"], "adds_to_formation_energy_eV": 0.05}}, "ground_state": {"method": "r²SCAN+rVV10", "program": "our DFT code", "energy_above_hull_meV_per_atom": 0, "magnetic_order": "none"}, "notes_on_the_results": {"notes": ["Aligned by the mean electrostatic potential, HSE06's valence-band top lies 0.19 eV below r²SCAN+rVV10's, and its conduction-band bottom 0.02 eV above r²SCAN+rVV10's, whose gap is 1.08 eV with the supercell's settings. These values leave out spin–orbit coupling, which narrows the ground state's gap by 0.59 eV. Unless it is said below, a deep level stays put while those edges move, so its depth changes by that edge's shift.", "The formation energies and levels are from single points in our DFT code with r²SCAN+rVV10, at the same k-point, on the structures that VASP relaxed: the perfect cell's and the defect's at charges of +2 and 0. The elements' energies are our DFT code's too, as the chemical potentials are. The structures, the spins and the orbitals that decide which states count are VASP's. So are r²SCAN's own gap and band edges above.", "The defect is neutral at every Fermi level, with no level in the gap.", "At a charge of 0, it has 1 Bi at 2.05 Å, where S had 1 Bi at 2.50 Å.", "With the Fermi level at the valence-band top, the formation energy is 2.10 eV at a charge of +2. By these runs that charge is never stable, and in a larger cell the defect may not keep it."]}, "run_times": {"this_property": ["Our DFT code, r²SCAN single point, 2 runs (10 atoms): 5 s (50 k-points) and 6 s (196 k-points) on 4 vCPUs.", "Our DFT code, r²SCAN single point with band energies, 7 runs (10 atoms): from 5 s (50 k-points, bands at 7 k-points) to 9 s (50 k-points, bands at 10 k-points) on 4 vCPUs, summing to 52 s.", "Our DFT code, HSE06 single point with band energies (10 atoms, 98 k-points, bands at 2 k-points): 31 s on 16 vCPUs (AMD EPYC).", "Our DFT code, r²SCAN DFPT Γ-point phonons, permittivity and Born charges with their ground state (10 atoms, 128 k-points, 672-point k-mesh for the field's response in a reduced basis): 4.5 min on 16 vCPUs (AMD EPYC).", "Our DFT code, r²SCAN DFPT Γ-point phonons with their ground state (10 atoms, 400 k-points): 4.0 min on 16 vCPUs (AMD EPYC).", "pydefect, finite-size charge corrections, 12 runs: 2 to 5 s each on 4 vCPUs, summing to 42 s.", "Our DFT code, r²SCAN+rVV10 single point, 3 runs (80 atoms, 1 k-point): from 5.0 min (charged cell) to 8.4 min on 4 vCPUs (Intel Xeon), summing to 19 min.", "Our DFT code, r²SCAN+rVV10 single point with band energies (10 atoms, 128 k-points, bands at 4 k-points): 25 s on 4 vCPUs (Intel Xeon).", "Its runs, timed or not, include those on the perfect crystal, and any on an element, but not those behind its hull of competing phases."]}}